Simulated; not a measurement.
{"formula": "MnGa2O4", "space_group": "C2/m", "property": "effective masses", "method": {"name": "r²SCAN+U without spin–orbit coupling or phonons, as the bare bands' conductivity masses, averaged over each edge's carriers at 300 K", "program": "The DFT code and BoltzTraP2 26.3.1", "known_error": "We have no test on magnets, whose masses depend strongly on the functional and the U."}, "notes": ["A carrier's mass is the harmonic mean over directions.", "The distance to the next band is the least at one k-point, among the states within 0.1 eV of the edge.", "The masses are averaged over magnetic domains.", "The moments are held in their order, which a real crystal may have lost at 300 K. Another order, even of nearly the same energy, can halve or double a heavy mass.", "These masses can depend strongly on the U, and with the same U two codes differed by a quarter in one of our tests. Real carriers in such a crystal may hop as small polarons, which are left out.", "The remaining notes are on the crystal's structure and ground state.", "In our tests on oxides of divalent Mn or Ni, the gap in r²SCAN with a U was mostly too narrow, by up to 1.8 eV.", "r²SCAN+U can choose the wrong magnetic order, or give one to a crystal that really has none."], "values": {"electron_mass_mₑ": 0.31, "electron_masses_by_direction_mₑ": {"along c": 0.29, "along b": 0.3, "normal to the bc plane": 0.34}, "electron_density_of_states_mass_mₑ": 0.3, "effective_density_of_conduction_states_at_300_K_per_cm3": 4.2e+18, "distance_to_the_next_conduction_band_of_its_spin_eV": 2.6, "hole_mass_mₑ": 2.6, "hole_masses_by_direction_mₑ": {"at 4° from the normal to the bc plane": 1.9, "along b": 2.6, "at 4° from c": 4.4}, "hole_density_of_states_mass_mₑ": 9.5, "effective_density_of_valence_states_at_300_K_per_cm3": 7.4e+20, "distance_to_the_next_valence_band_of_its_spin_eV": 0.1}, "structure": {"cell": {"a": 11.183, "b": 2.985, "c": 5.005, "beta": 115.3}, "sites": [["Mn", "2a", 0, 0, 0], ["Ga", "4i", 0.2809, 0, 0.286], ["O", "4i", 0.1422, 0, 0.4578], ["O", "4i", 0.3522, 0, 0.0039]], "relaxed_in": "r²SCAN+U (U = 1.7 eV on Mn)", "starting_structure": "a calculated one from the Alexandria database"}, "ground_state": {"method": "r²SCAN+U", "program": "dft", "energy_above_hull_meV_per_atom": 97, "magnetic_order": "antiferromagnetic"}, "notes_on_the_results": {"notes": ["The magnetic cell is twice as large as the crystal's primitive cell. That folds the bands, so the next band can be the same one, brought from another wavevector.", "The remaining notes are on the crystal's structure and ground state.", "The crystal lies 97 meV per atom above another structure of this formula, one built by analogy with a form of CoGa₂O₄, in space group Fd-3m."]}, "run_times": {"this_property": ["r²SCAN+U single point with band energies, 6 runs (14 atoms, 280 k-points, spin-polarised): from 15 s (bands at 1 k-point) to 45 s (bands at 302 k-points) on 16 vCPUs, summing to 2.8 min.", "BoltzTraP2, band interpolation and Boltzmann transport (14 atoms, 6 bands, 697 irreducible k-points): 12 s on 4 vCPUs (AMD EPYC).", "Together these used 45 vCPU-minutes."]}}